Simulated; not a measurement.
{"formula": "Ca2Ir3O9", "space_group": "Im-3", "property": "magnetic moments under pressure", "method": {"name": "r²SCAN, from cells of slightly less and more volume with the shape and atoms relaxed, at 0 K", "program": "dft", "known_error": "In our tests of r²SCAN on three strongly magnetic metals, the net moment's fall with pressure was within 12% of the measured one in two of them, but three times too small in YFe₂, and in 29 crystals whose d ln m/d ln V was 1 or more, another meta-GGA found no magnetic order in half, and typically differed by a factor of two in the rest."}, "notes": ["The values leave out spin–orbit coupling.", "The remaining notes are on the crystal's structure and ground state.", "Without a U, r²SCAN can turn an insulating oxide or halide with moments into a metal.", "The magnetic orders were compared without spin–orbit coupling, which is strong on Ir, and can change which is lowest.", "r²SCAN can give a metal moments that are too large, or that the real one lacks, and can choose the wrong order."], "caution": "The crystal's structure or ground state is in some doubt; see the notes after the results.", "structure": {"cell": {"a": 9.231}, "sites": [["Ca", "8c", 0.25, 0.25, 0.25], ["Ir", "12e", 0.1603, 0, 0.5], ["O", "12d", 0.3645, 0, 0], ["O", "24g", 0, 0.3238, 0.2866]], "relaxed_in": "r²SCAN", "starting_structure": "a guess, made by putting other elements into another crystal's structure, and relaxing or resizing it with learned potentials"}, "values": {"log_moment_slope_with_log_volume": 1.98, "hydrostatic_bulk_modulus_GPa": 98.9}, "ground_state": {"method": "r²SCAN", "program": "dft", "energy_above_hull_meV_per_atom": 65, "magnetic_order": "antiferromagnetic"}, "notes_on_the_results": {"notes": ["With 2% less and more volume (steps of 0.02 in ln V), and the shape and atoms relaxed, in the same magnetic order, the pressure changes by +2.04 and −1.91 GPa, which is a bulk modulus of 98.9 GPa.", "The integral of the spin density's size, which is 0.23 μB per atom, changes by −4.22% when squeezed and by +3.70% when stretched, so d ln m/d ln V is 1.98.", "The remaining notes are on the crystal's structure and ground state.", "In its magnetic order, a distortion shifts atoms by up to 0.01 Å, which is averaged out in the structure that is given.", "Spin–orbit coupling takes the ground state's density of states at the Fermi level from 0.23 to 0.51 per eV per atom. So large a change may come from a sharp peak, and is then unreliable.", "Spin–orbit coupling takes the ground state's largest spin moment from 0.59 to 0.24 μB."]}, "run_times": {"this_property": ["r²SCAN relaxation in a fixed cell, 6 runs (56 atoms, 128 k-points, spin-polarised): from 98 s (2 steps) to 3.6 min (7 steps) on 16 vCPUs (AMD EPYC), summing to 16 min."]}}